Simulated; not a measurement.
{"fragment": "SiCl4", "formula": "SiCl4", "face": "CoSi₂(110)", "about": "Part of a network of reactions for the thermal atomic layer deposition of CoSi2 on itself. The slab was cut from the crystal at rev-vdW-DF2's lattice (a = 5.349 Å), and is 7.6 Å thick, with its lowest 60% of atoms held and Co and Si outermost. In rev-vdW-DF2 its surface energy is 16% above that of the lowest face that was tried, (111), at chemical potentials midway between those of the film's equilibria with its two neighbouring solids. In rev-vdW-DF2's tests of this slab with Cl, CO and an adatom, a finer k-mesh than the energies' moved an energy of adsorption by up to 0.03 eV (1.8%), a wider cell (where the site was the same) by 0.02 eV (1.3%), and more held layers by 0.03 eV (1.8%), where the percentages are of those energies' mean size.", "method": "Plane-wave PAW DFT. rev-vdW-DF2 made the structures and vibrations, from starts that learned potentials proposed, and r²SCAN+rVV10, optB88-vdW and RPBE are single points on those structures. optB88-vdW is close kin to rev-vdW-DF2, so their agreement shows little, and RPBE has no dispersion, so it binds large fragments too weakly. A star marks what is adsorbed. Each fragment is alone in its cell on a clean face, where a film that grows is crowded and rough. Energies are electronic, with no zero-point energy unless they say so. The slab is Co30Si60, with its lowest 54 atoms held, in a cell of 1.21 nm² by 27.5 Å, with a dipole correction. Its k-mesh is 2×2 shifted for structures and 3×3 shifted for energies, which are extrapolated from a Gaussian smearing of 0.2 eV. Each energy had a search for lower electronic states. rev-vdW-DF2's also tested for a magnet, and the other methods have spin only where it found one. Free molecules and solids were relaxed in rev-vdW-DF2 too, in cells and meshes of their own, and each method has one cutoff for them and the slab. Atoms count as bonded within 1.22 times the sum of their covalent radii plus 0.1 Å, and hollows of different stacking aren't told apart. Wavenumbers are with the slab held still, so by the reduced mass the stretch of a bond to one of its atoms is too low, by up to about half where that atom is much the lighter.", "search": "The learned potential PET-MAD relaxed 112 starts, which were made by bringing the free molecule down onto the face, so a form that lies behind a barrier isn't among them. It then tried 96 changes to the lowest. Another learned potential relaxed 144 more starts. DFT relaxed 5 of the proposed structures.", "known_errors": ["Against 9 binding energies of H, O and small molecules on Ru, Rh and Ir, derived from measurements, the mean absolute error was 0.33 eV (29% of the mean size) in rev-vdW-DF2, 0.49 (43%) in r²SCAN+rVV10, 0.33 (29%) in optB88-vdW and 0.29 (25%) in RPBE. In rev-vdW-DF2, all of them were too strong. RPBE's error is mostly that of NH₃ and two alkanes, which it binds too weakly or not at all. In rev-vdW-DF2, 7 differences between them of over 0.2 eV (0.61 on average) were 25% off, and 100% had the right sign. So rev-vdW-DF2 missed our pass mark (0.2 eV and 25%, with differences under 50% off and 85% right in sign). Trends between faces are barely tested. No measured case had a halogen, a precursor or a large ligand, or was on Mo or a compound.", "A random 75 early fragments were searched again, about three times as hard and from another seed. In rev-vdW-DF2 that found a state over 0.1 eV lower (3% of a mean formation energy) in 6 of them, by at most 0.8 eV. The larger ones among them had had about 50 to 65 starts on PET-MAD, where later ones have 112."], "adsorption_energy_eV": {"reaction": "SiCl4(g) → SiCl4*", "rev-vdW-DF2": -0.42, "r²SCAN+rVV10": -0.51, "optB88-vdW": -0.53, "RPBE": 0.26, "range": "0.79 eV, 184% of their mean size (0.11 eV without RPBE)", "signs": "differ, but only by RPBE's"}, "formation_energy_eV": {"reaction": "4 HCl(g) + SiH4(g) → SiCl4* + 4 H2(g)", "rev-vdW-DF2": -3.58, "r²SCAN+rVV10": -3.83, "optB88-vdW": -3.79, "RPBE": -2.49, "range": "1.34 eV, 39% of their mean size (0.25 eV without RPBE)", "signs": "agree"}, "desorption": {"about": "Whole, by detailed balance with an ideal gas, assuming that every collision sticks with no barrier, on 15 sites a nm². It may react sooner. The adsorbate's atoms vibrate harmonically on a rigid slab, with imaginary modes and those under 50 cm⁻¹ raised to that, which understates the entropy of what is loosely bound.", "°C": [200, 300, 400], "rev-vdW-DF2_zero_point_change_on_adsorbing_eV": 0.02, "free_energy_of_adsorption_at_10_Pa_eV": {"rev-vdW-DF2": [0.75, 0.98, 1.2], "r²SCAN+rVV10": [0.66, 0.89, 1.12], "optB88-vdW": [0.64, 0.87, 1.09]}, "log10_rate_constant_per_s": {"rev-vdW-DF2": [11.8, 12.4, 12.7], "r²SCAN+rVV10": [10.9, 11.6, 12.1], "optB88-vdW": [10.6, 11.4, 11.9], "range": [1.2, 1.0, 0.8]}, "unbound_at_this_structure_or_too_weakly_bound_for_a_rate_in": ["RPBE"]}, "in_rev-vdW-DF2": {"bonded": "no bond to the slab", "bonds_to_the_slab_Å": "none, and the nearest contact is 3.05 Å", "own_bonds_Å": {"Cl1–Si2": 2.04, "Si2–Cl3": 2.03, "Si2–Cl4": 2.04, "Si2–Cl5": 2.05}, "bader_charge_e": -0.03, "bader_charges_e": {"Cl1": -0.73, "Si2": 2.86, "Cl3": -0.71, "Cl4": -0.73, "Cl5": -0.73}, "work_function_eV": {"clean": 5.09, "with_it": 4.8}, "largest_move_of_a_slab_atom_Å": 0.11, "wavenumbers_cm-1": "7 15 19 33 35 44 139 140 202 204 205 390 561 578 594", "structure_Å": "Cl1 0.00 0.00 3.41; Si2 1.84 0.65 3.97; Cl3 2.04 0.52 5.99; Cl4 2.10 2.59 3.39; Cl5 3.27 -0.52 3.08"}, "run_times": ["a search for a fragment's poses with the learned potential PET-MAD (95 atoms): 681 s on 16 vCPUs (AMD EPYC).", "relaxations with a learned potential, and not DFT (95 atoms): 24 s on one shared H100.", "rev-vdW-DF2 relaxation of a slab, 6 runs (90 to 95 atoms): 25 to 380 s each on 16 vCPUs (AMD EPYC).", "rev-vdW-DF2 single point on a slab, with a search for lower electronic states, 3 runs (90 to 95 atoms): 54 to 509 s each on 16 vCPUs (AMD EPYC, Intel Xeon).", "r²SCAN+rVV10 single point on a slab, with a search for lower electronic states, 2 runs (90 to 95 atoms): 165 to 262 s each on 16 vCPUs (AMD EPYC, Intel Xeon).", "optB88-vdW single point on a slab, with a search for lower electronic states, 2 runs (90 to 95 atoms): 71 to 86 s each on 16 vCPUs (AMD EPYC).", "RPBE single point on a slab, with a search for lower electronic states, 2 runs (90 to 95 atoms): 65 to 112 s each on 16 vCPUs (AMD EPYC, Intel Xeon).", "rev-vdW-DF2 force constants of an adsorbate by finite differences in the DFT code (95 atoms): 759 s on 16 vCPUs (Intel Xeon)."]}